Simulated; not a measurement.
{"formula": "Fe3Rh2Ir3", "space_group": "Pmmm", "property": "plasma frequency and Fermi velocity", "method": {"name": "r²SCAN", "program": "The DFT code and BoltzTraP2 26.3.1", "known_error": "In our tests on 28 metals, its plasma frequencies missed the measured ones by 13% in the median and were mostly too high, most of all in the magnets Fe and FeSn, at 1.7 and 2.6 times the measured."}, "notes": ["BoltzTraP2 interpolated the bands from 810 irreducible k-points. The sums over the Fermi surface are at 300 K, without spin–orbit coupling. The plasma frequency is Drude's, unscreened. All electrons are taken to have one mean free path λ, which isn't calculated. Correlations that make electrons heavier are left out.", "These are the figures of the magnetic order that is given, and can change much with that order.", "The remaining notes are on the crystal's structure and ground state.", "r²SCAN puts the magnetic metals Cr, Fe and Co too low in energy beside many of their compounds, so one that has been made can seem unstable, most of all where that element is among its competing phases.", "r²SCAN can give a metal moments that are too large, or that the real one lacks, and can choose the wrong order."], "values": {"plasma_frequency_eV": 4.71, "rms_fermi_velocity_1e5_m_per_s": 3.55, "resistivity_times_mean_free_path_1e-16_ohm_m2": 8.54, "lowest_plasma_frequency_eV": 4.22, "highest_plasma_frequency_eV": 5.1, "resistivity_times_mean_free_path_along_best_axis_1e-16_ohm_m2": 7.54, "resistivity_times_mean_free_path_along_worst_axis_1e-16_ohm_m2": 9.77, "spin_polarisation_of_current_percent": 13}, "structure": {"cell": {"a": 3.847, "b": 3.849, "c": 7.244}, "sites": [["Fe", "1a", 0, 0, 0], ["Fe", "1c", 0, 0, 0.5], ["Fe", "1f", 0.5, 0.5, 0], ["Rh", "2r", 0, 0.5, 0.2425], ["Ir", "1h", 0.5, 0.5, 0.5], ["Ir", "2s", 0.5, 0, 0.2418]], "relaxed_in": "r²SCAN", "starting_structure": "a calculated one from the Alexandria database"}, "ground_state": {"method": "r²SCAN", "program": "dft", "energy_above_hull_meV_per_atom": 64, "magnetic_order": "ferrimagnetic"}, "notes_on_the_results": {"notes": ["The plasma frequency is 5.10 eV along b, 4.76 along a and 4.22 along c, with a root mean square of 4.71.", "The resistivity times λ is 7.54 × 10⁻¹⁶ Ω m² along b, 8.60 along a and 9.77 along c, with a harmonic mean of 8.54.", "The mean plasma frequency is 3.53 eV for the majority spin and 3.11 eV for the minority spin, which add in squares. In these sums the two spins have 0.40 and 0.50 states per eV and atom, with root-mean-square velocities of 4.00 and 3.14 × 10⁵ m/s. With one relaxation time, the current's spin polarisation is 13%, in favour of the majority spin."]}, "run_times": {"this_property": ["r²SCAN single point with band energies, 6 runs (8 atoms, 800 k-points, spin-polarised): from 17 s (bands at 125 k-points) to 30 s (bands at 320 k-points) on 16 vCPUs (AMD EPYC), summing to 2.2 min.", "BoltzTraP2, band interpolation and Boltzmann transport, 3 runs (8 atoms, 18 bands): from 8 s (125 irreducible k-points) to 12 s (810 irreducible k-points) on 4 vCPUs (AMD EPYC), summing to 29 s.", "Together these used 38 vCPU-minutes."]}}